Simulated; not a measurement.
{"formula": "Na3In2(PO4)3", "space_group": "C2/c", "property": "band gap under pressure", "method": {"name": "r²SCAN, from cells of slightly less and more volume with the shape and atoms relaxed, at 0 K", "program": "dft", "known_error": "In our tests of r²SCAN on nine mostly stiff crystals without moments, the gap's dE/d ln V was on average 1.0 eV from the measured one and its dE/dP 7 meV per GPa, though a soft crystal's error per GPa can be many times that."}, "notes": ["The remaining notes are on the crystal's structure and ground state.", "The gap in r²SCAN is typically 20 to 30% too narrow, by our tests."], "caution": "Some of these results are doubtful; see the notes after them.", "structure": {"cell": {"a": 12.454, "b": 12.787, "c": 6.605, "beta": 114.15}, "sites": [["Na", "4a", 0, 0, 0], ["Na", "4e", 0, 0.2241, 0.25], ["Na", "4e", 0, 0.5171, 0.25], ["In", "8f", 0.2276, 0.3439, 0.1561], ["P", "4e", 0, 0.7738, 0.25], ["P", "8f", 0.2388, 0.3982, 0.634], ["O", "8f", 0.051, 0.2971, 0.9561], ["O", "8f", 0.0889, 0.1518, 0.7162], ["O", "8f", 0.1365, 0.0764, 0.3316], ["O", "8f", 0.1648, 0.4983, 0.6224], ["O", "8f", 0.1708, 0.3368, 0.4171], ["O", "8f", 0.2377, 0.3291, 0.8288]], "relaxed_in": "r²SCAN", "starting_structure": "a calculated one from the Materials Project"}, "values": {"gap_slope_with_pressure_meV_per_GPa": 76.5, "gap_slope_with_log_volume_eV": -6.73, "least_direct_gap_slope_with_log_volume_eV": null, "hydrostatic_bulk_modulus_GPa": 88.0}, "ground_state": {"method": "r²SCAN", "program": "dft", "energy_above_hull_meV_per_atom": 0, "band_gap_eV": 4.23, "magnetic_order": "none"}, "notes_on_the_results": {"notes": ["With 2% less and more volume (steps of 0.02 in ln V), and the shape and atoms relaxed, the pressure changes by +1.85 and −1.67 GPa, which is a bulk modulus of 88.0 GPa. Each 1% of volume changes a by 0.43%, b by 0.33% and c by 0.30%, and the angles too.", "The r²SCAN gap changes by +133 meV when squeezed and by −136 meV when stretched, so dE/d ln V is −6.73 eV and dE/dP is 76.5 meV per GPa.", "The least direct gap changes by +128 meV when squeezed and by −144 meV when stretched. Those make no single slope. The squeezed side alone gives a dE/d ln V of −6.40 eV and the stretched side −7.22, and neither counts as a result.", "The remaining notes are on the crystal's structure and ground state.", "Learned potentials relaxed some other structures of this formula and put them higher, and DFT didn't calculate them, so one may still be lower."]}, "run_times": {"this_property": ["r²SCAN relaxation in a fixed cell, 7 runs (40 atoms, 90 k-points): from 39 s (1 step) to 2.1 min (6 steps) on 16 vCPUs (Intel Xeon), summing to 8.4 min.", "r²SCAN single point with band energies, 3 runs (40 atoms, 24 k-points): from 10 s (bands at 43 k-points) to 14 s (bands at 52 k-points) on 16 vCPUs (AMD EPYC), summing to 36 s.", "Together these used 2.4 vCPU-hours."]}}